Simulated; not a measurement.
{"formula": "TlBeSbCl6", "space_group": "P3", "property": "refractive index and optical absorption", "method": {"name": "r²SCAN+rVV10 by independent particles, moved to HSE06's gap, without excitons, local fields, phonons or spin–orbit coupling", "program": "dft", "known_error": "In our tests on 54 crystals with direct gaps over 1.2 eV, it missed the refractive index measured below the gap by 3% on average, while Abbe numbers were about a quarter too high, and absorption near the edge was often only half the measured."}, "notes": ["Local fields would lower the index and the absorption most for light polarised perpendicular to its layers. In our tests on four layered semiconductors, that index less the one within the layers was 0.2 to 0.6 too high, so a large birefringence may be half the real one, and a small one many times too small or of the wrong sign. If p, d or f levels of Tl and Sb form a band edge, spin–orbit coupling mixes them, which can brighten a weak or forbidden transition, though not one that parity forbids.", "The onsets share the error of HSE06's gap. In our tests on ten halides of Tl or Pb, HSE06 without spin–orbit coupling missed the measured gap by 0.3 eV on average, either way.", "In our tests on five halides of Tl or Pb, HSE06's gap with the coupling was 0.4 to 1.0 eV narrower than the measured one.", "The remaining notes are on the crystal's structure and ground state.", "Without spin–orbit coupling, the gap in r²SCAN+rVV10 of a halide of Tl or Pb is typically about 10% too narrow.", "With spin–orbit coupling a gap in r²SCAN+rVV10 is usually too narrow, so it needn't be nearer the real one than the gap without."], "caution": "Some of these results are doubtful; see the notes after them.", "structure": {"cell": {"a": 6.83, "c": 6.111}, "sites": [["Tl", "1a", 0, 0, 0], ["Be", "1b", "1/3", "2/3", 0.4014], ["Sb", "1c", "2/3", "1/3", 0.6593], ["Cl", "3d", 0.111, 0.7634, 0.3984], ["Cl", "3d", 0.4632, 0.0063, 0.8853]], "relaxed_in": "r²SCAN+rVV10", "starting_structure": "a calculated one from the Alexandria database"}, "values": {"refractive_index_at_long_wavelengths": 1.9, "electronic_permittivity": 3.59, "refractive_index_at_589_nm": 1.95, "refractive_index_at_589_nm_by_polarisation": {"across c": 1.98, "along c": 1.89}, "birefringence_at_long_wavelengths": 0.079, "birefringence_at_589_nm": 0.089, "abbe_number": 25, "onset_of_direct_absorption_at_1_per_μm_eV": 4.78, "onset_above_band_gap_eV": 0.04, "onset_of_direct_absorption_at_10_per_μm_eV": 4.86, "direct_absorption_at_589_nm_per_μm": 0, "efficiency_of_an_ideal_solar_cell_0.5_μm_thick_by_direct_absorption_percent": 0.0}, "ground_state": {"method": "r²SCAN+rVV10", "program": "dft", "energy_above_hull_meV_per_atom": 56, "magnetic_order": "none"}, "notes_on_the_results": {"notes": ["Every transition is moved up by 0.67 eV, which makes the least direct gap 4.78 eV, as in HSE06. The band gap in HSE06 is 4.75 eV, and without phonons nothing is absorbed between the two.", "The transition across r²SCAN+rVV10's least direct gap, at M, is weak: its Kane energy 2|p|²/m is 0.86 eV, as a mean over polarisations (1.3 across c and 0.04 along c). The first transition at that point whose mean Kane energy is 1 eV or more lies 0.82 eV higher. But absorption is strong just above that gap, so the transition across the least direct gap doesn't describe the edge.", "The polarisations' onsets lie close together: their spread, from where one reaches 1 per μm to where all do, is 0.06 eV.", "Up to 12 eV, the mean ε₂, smoothed by 0.1 eV, has peaks of 3.5 at 5.5 eV, 5.3 at 7.0 eV and 3.8 at 8.7 eV.", "Spin–orbit coupling, which is left out, narrows the least direct gap by 0.17 eV, and may move the onsets by as much.", "The remaining notes are on the crystal's structure and ground state.", "The crystal's relaxation moved far from the starting structure."]}, "run_times": {"this_property": ["HSE06 single point with band energies (9 atoms, 3×3×3 k-mesh, bands at 7 k-points): 22 s on 16 vCPUs (Intel Xeon).", "r²SCAN+rVV10 single point with independent-particle optics (9 atoms, 80 k-points, 81 bands, k·p interpolation between the k-points): 45 s on 4 vCPUs (Intel Xeon).", "r²SCAN+rVV10 single point with independent-particle optics (9 atoms, 80 k-points, 1 k-point for the optics, 23 empty bands): 31 s on 4 vCPUs (Intel Xeon).", "Together these used 11 vCPU-minutes."]}}